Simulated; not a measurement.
{"reaction": "BMe2(O2CH) → BHMe2 + CO2", "what": "β-Hydride elimination from O2CH in (formato)dimethylborane, in the gas", "ligands": {"Me": "methyl", "O2CH": "formato"}, "about": "Each species is calculated as one uncharged molecule in vacuum, in its lowest form found, whatever its form in a real solid, liquid or vapour. Molecules are chosen to fill series, and some have never been made.", "series": ["β-Hydride elimination from O2CH in MMe2(O2CH), in the gas", "β-Hydride elimination from X in BMe2X, in the gas"], "method": {"program": "The DFT code, in Gaussian basis sets, with all electrons and scalar relativity (X2C).", "structures": "Shapes, conformers and spins were searched with the learned potential OrbMol-v2. The lowest few of each spin were then relaxed in PBE0-D3(BJ), which also gave the harmonic vibrations. That used x2c-TZVPPall on C and H, and the energies' basis on other atoms.", "energies": "Single points on those structures, each with a search for lower electronic states, in x2c-TZVPPall (quadruple zeta from K on) with added diffuse functions, and with no counterpoise correction. Open shells are unrestricted, and so is a singlet where that lowers it. Each species has the spin that is lowest in ωB97M-V, which is the main method. ωB97M(2) is a double hybrid.", "CCSD(T)": "On restricted Hartree–Fock orbitals, in x2c-TZVPPall, plus MP2's change on going to x2c-QZVPPall with added diffuse functions. Hf to Hg instead have cc-pwCVTZ-PP and cc-pwCVQZ-PP, with core potentials. The valence is correlated, with any shells just under it, and the rest is frozen. It isn't extrapolated to a complete basis.", "thermal_terms": "An ideal gas at 1 bar, of rigid rotors with PBE0-D3(BJ)'s unscaled harmonic vibrations. The entropy of modes under about 100 cm⁻¹ is damped by Grimme's formula. Only one conformer counts, so entropies and free energies of floppy molecules are rough. All the methods share these terms, and the spin–orbit shift.", "charges_and_bond_orders": "Intrinsic charges and spin populations come from the DFT code's own form of intrinsic atomic orbitals, and bond orders are Wiberg–Mayer indices in similar orbitals.", "spin_orbit_coupling": "Only degenerate radicals' first-order lowering is counted, from their PBE0 orbitals, or for a free atom from the DFT code's built-in PBE atom."}, "check_against_measurements": "This kind of step is unchecked, as the check had no such case. On 16 measured enthalpies of reductive elimination (of H2, CH4, SiH4 or a halogen, mostly from groups 13 and 14), ωB97M-V is off by a mean of 11 kJ/mol (3.7%), and passes the marks that were set beforehand.", "check_of_the_search": "Of 139 random reactions that were searched again, with 2.5 times the effort and other random starts, 0 of 263 species and 2 of 32 saddles came out over 4 kJ/mol lower. The largest fall in a barrier was 41 kJ/mol (13%). The reaction enthalpies moved by a mean of 0.1 kJ/mol (0.04%). That leaves out 1 whose repeat hadn't ended.", "products_less_reactants": {"enthalpy_at_298_K_kJ_per_mol": {"ωB97M-V": 80.5, "PBE0-D3(BJ)": 81.7, "r²SCAN-D4": 75.3, "ωB97M(2)": 75.8, "CCSD(T)": 79.3}, "agreement": "The 5 values agree on its sign. They span 6 kJ/mol, or 8% of ωB97M-V's.", "its_parts_kJ_per_mol": {"ωB97M-V electronic energy": 92.8, "spin–orbit shift": 0.0, "PBE0-D3(BJ) zero-point energy": -16.9, "heating to 298 K": 4.7}, "PBE0-D3(BJ)_entropy_at_298_K_J_per_mol_K": 172, "ωB97M-V_Gibbs_energy_at_1_bar_kJ_per_mol": {"298 K": 29, "500 K": -5, "700 K": -38}, "D3(BJ)_dispersion's_part_of_PBE0's_value_kJ_per_mol": 7.2}, "barrier": {"path": "One step, in the reactant's spin, in which a hydrogen moves from the ligand's β carbon to the centre, through a four-membered ring. No other mechanism was searched, and one may be faster.", "search": "It's the lowest found in 16 tries with the learned potential OrbMol-v2, refined in PBE0-D3(BJ). Only the potential's own saddle, which lies close by, was followed downhill to both sides.", "check_against_measurements": "This reaction counts as unchecked, as the check had too few cases like it. A check on 9 measured activation energies (of β-hydride elimination from alkyls of B, Al and Ga, and of the decay of SiH4, Si2H6 and GeH4) missed its marks, as only 5 gave a saddle in PBE0. With ωB97M-V added for such saddles, 9 of the same cases give one, and ωB97M-V is off by a mean of 10 kJ/mol (6.3%), and most on Si2H6, whose saddle lies under its products. Its changes between like molecules are 83% off, and too few are clear for a verdict.", "from_the_separate_reactants_to_the_saddle_without_tunnelling": {"enthalpy_at_298_K_kJ_per_mol": {"ωB97M-V": 143.7, "PBE0-D3(BJ)": 133.4, "r²SCAN-D4": 125.5, "ωB97M(2)": 143.7, "CCSD(T)": 147.5}, "agreement": "The 5 values agree on its sign. They span 22 kJ/mol, or 15% of ωB97M-V's.", "its_parts_kJ_per_mol": {"ωB97M-V electronic energy": 153.9, "spin–orbit shift": 0.0, "PBE0-D3(BJ) zero-point energy": -10.6, "heating to 298 K": 0.4}, "PBE0-D3(BJ)_entropy_at_298_K_J_per_mol_K": 13, "ωB97M-V_Gibbs_energy_at_1_bar_kJ_per_mol": {"298 K": 140, "500 K": 138, "700 K": 136}, "D3(BJ)_dispersion's_part_of_PBE0's_value_kJ_per_mol": -0.5}, "saddle_in_PBE0-D3(BJ)": {"imaginary_wavenumber_cm⁻¹": 466, "breaking": [{"bond": "C–H", "length_Å": 1.628, "order": 0.18}, {"bond": "B–O", "length_Å": 1.744, "order": 0.47}], "forming": [{"bond": "B–H", "length_Å": 1.282, "order": 0.68}], "moving_hydrogen's_intrinsic_charge_e": 0.03, "centre's_intrinsic_charge_e": 0.21, "atoms_Å": "B 0.000 0.000 0.000; C -1.376 -0.207 -0.735; H -1.861 -1.115 -0.365; H -1.294 -0.303 -1.819; H -2.053 0.625 -0.520; C 0.133 0.248 1.548; H -0.484 1.098 1.853; H 1.154 0.435 1.885; H -0.235 -0.624 2.096; O 0.829 1.305 -0.807; C 1.612 0.452 -1.158; O 2.551 0.036 -1.699; H 0.893 -0.814 -0.428"}}, "rates": {"method": "Transition-state theory for this one path, with no tunnelling or recrossing. It's capped where the step or its reverse would outrun the collisions of hard spheres 5 Å across. It's the forward rate alone, in the high-pressure limit, so a small molecule at a reactor's pressure can be far slower, and a surface far faster. The rates aren't checked against measurements, and an error of 10 kJ/mol changes one 8-fold at 300 °C. The methods share their entropies, whose error can be tenfold too, and isn't in the spread.", "200 °C": {"log10_of_the_rate_per_s": {"ωB97M-V": -2.2, "PBE0-D3(BJ)": -1.1, "r²SCAN-D4": -0.2, "ωB97M(2)": -2.2, "CCSD(T)": -2.7}, "spread_across_methods_in_powers_of_ten": 2.4, "in_ωB97M-V": {"set_by": "the saddle", "ΔH_kJ_per_mol": 143, "log10_of_the_prefactor_of_exp(−ΔH/RT)_per_s": 13.6}}, "300 °C": {"log10_of_the_rate_per_s": {"ωB97M-V": 0.6, "PBE0-D3(BJ)": 1.5, "r²SCAN-D4": 2.2, "ωB97M(2)": 0.6, "CCSD(T)": 0.2}, "spread_across_methods_in_powers_of_ten": 2.0, "in_ωB97M-V": {"set_by": "the saddle", "ΔH_kJ_per_mol": 143, "log10_of_the_prefactor_of_exp(−ΔH/RT)_per_s": 13.6}}, "400 °C": {"log10_of_the_rate_per_s": {"ωB97M-V": 2.6, "PBE0-D3(BJ)": 3.4, "r²SCAN-D4": 4.0, "ωB97M(2)": 2.6, "CCSD(T)": 2.3}, "spread_across_methods_in_powers_of_ten": 1.7, "in_ωB97M-V": {"set_by": "the saddle", "ΔH_kJ_per_mol": 142, "log10_of_the_prefactor_of_exp(−ΔH/RT)_per_s": 13.6}}}, "species": [{"species": "BMe2(O2CH)", "name": "(formato)dimethylborane", "formula": "C3H7BO2", "spin": "singlet", "starts_relaxed": {"by the learned potential": 24, "by DFT, until clearly higher": 1}, "in_PBE0-D3(BJ)": {"bonds_to_the_centre": [{"ligand": "Me", "count": 2, "distances_Å": {"B–C": 1.572}, "bond_order": 1.0, "relaxed_force_constant_N_per_m": 369, "ligand's_intrinsic_charge_e": -0.15}, {"ligand": "O2CH", "count": 1, "binds": "by 2 of its 2 possible donor atoms", "distances_Å": {"B–O": [1.631, 1.631]}, "sum_of_those_bonds'_orders": 1.19, "ligand's_intrinsic_charge_e": -0.18}], "angles_degrees": {"C–B–C": [122], "C–B–O": [112], "O–B–O": [80]}, "centre's_charge_e": {"intrinsic": 0.47, "Bader": 2.09}, "dipole_moment_D": 1.6, "highest_filled_level_eV": -8.72, "orbital_gap_eV": 7.79, "zero_point_energy_kJ_per_mol": 269.6, "entropy_at_298_K_J_per_mol_K": 330, "strongest_harmonic_infrared_bands_[cm⁻¹,km/mol]": [[812, 84], [1082, 105], [1354, 120], [1654, 204], [3120, 75]], "atoms_Å": "B 0.000 0.000 0.000; C -1.405 -0.586 -0.392; H -1.663 -1.426 0.259; H -1.453 -0.938 -1.426; H -2.184 0.170 -0.260; C 0.302 0.566 1.435; H -0.379 1.388 1.672; H 1.324 0.936 1.547; H 0.142 -0.207 2.191; O 0.600 0.966 -1.170; C 1.421 0.027 -1.344; O 1.220 -0.932 -0.552; H 2.213 0.042 -2.093"}}, {"species": "BHMe2", "name": "dimethylborane", "formula": "C2H7B", "spin": "singlet", "starts_relaxed": {"by the learned potential": 16, "by DFT, until clearly higher": 1}, "in_PBE0-D3(BJ)": {"bonds_to_the_centre": [{"ligand": "H", "count": 1, "distances_Å": {"B–H": 1.204}, "bond_order": 0.96, "relaxed_force_constant_N_per_m": 354, "ligand's_intrinsic_charge_e": 0.0}, {"ligand": "Me", "count": 2, "distances_Å": {"B–C": 1.557}, "bond_order": 1.06, "relaxed_force_constant_N_per_m": 380, "ligand's_intrinsic_charge_e": -0.13}], "angles_degrees": {"C–B–C": [123], "C–B–H": [118]}, "centre's_charge_e": {"intrinsic": 0.25, "Bader": 1.98}, "dipole_moment_D": 0.44, "highest_filled_level_eV": -8.64, "orbital_gap_eV": 8.03, "zero_point_energy_kJ_per_mol": 221.5, "entropy_at_298_K_J_per_mol_K": 289, "strongest_harmonic_infrared_bands_[cm⁻¹,km/mol]": [[982, 35], [1219, 42], [1331, 179], [2558, 161], [3132, 37]], "atoms_Å": "B 0.000 0.000 0.000; H 0.677 -0.490 -0.867; C 0.039 -0.641 1.418; H 0.971 -0.278 1.878; H 0.131 -1.729 1.409; H -0.776 -0.343 2.082; C -0.872 1.241 -0.353; H -1.757 0.836 -0.868; H -1.240 1.805 0.506; H -0.407 1.918 -1.073"}}, {"species": "CO2", "name": "carbon dioxide", "formula": "CO2", "smiles": "O=C=O", "spin": "singlet"}], "run_times": ["search over shapes, conformers and spins, with the learned potential OrbMol-v2, 3 runs (3 to 13 atoms): 7 to 38 s each on 4 vCPUs (AMD EPYC).", "PBE0-D3(BJ) relaxations and vibrations, in the DFT code, 3 runs (3 to 13 atoms): 12 to 82 s each on 4 vCPUs (AMD EPYC).", "single points in four functionals, with PBE0's charges and bond orders, in the DFT code, 4 runs (3 to 13 atoms): 18 to 90 s each on 4 vCPUs (AMD EPYC).", "CCSD(T) in a triple-zeta basis, and MP2 in a quadruple-zeta one, in the DFT code, 2 runs (13 atoms): 50 s each on 16 vCPUs (AMD EPYC).", "CCSD(T) in a triple-zeta basis, and MP2 in a quadruple-zeta one, in the DFT code (10 atoms): 8 s on 8 vCPUs (AMD EPYC).", "CCSD(T) in a triple-zeta basis, and MP2 in a quadruple-zeta one, in the DFT code (3 atoms): 6 s on 4 vCPUs (AMD EPYC).", "search for the saddle point, with the learned potential OrbMol-v2 (13 atoms): 196 s on 4 vCPUs (AMD EPYC).", "PBE0-D3(BJ) saddle search and vibrations, in the DFT code (13 atoms): 104 s on 4 vCPUs (AMD EPYC)."]}